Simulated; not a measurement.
{"formula": "C16H28CoN2O8", "space_group": "P-1", "property": "magnetic ground state among collinear orders", "method": {"name": "r²SCAN+rVV10", "program": "dft", "known_error": "On insulators without a U in our tests, it told rightly whether a magnet has a net moment or is an antiferromagnet in 124 of 135, missed measured ordered moments by 0.4 μB on average, and gave an order to 9 of 22 that really have none. Its competing phases and elements may have used any of our builds. Put on one zero, their energies agreed within 0.13 meV per atom in nine of ten, but about one magnetic run in fifty ended in another state."}, "notes": ["The moments are spins alone, and a site's is that within a sphere whose radius is about 0.4 of its atom's shortest bond.", "A label such as O3 counts that element's sites, in the structure's order.", "Without a U, the gap in r²SCAN+rVV10 of a compound with moments on an open d shell can be several times too narrow."], "caution": "Some of these results are doubtful; see the notes after them.", "values": {"magnetic_order": "ferromagnetic", "kind_of_order_is_decided_in_this_method": false, "net_moment_μB_per_formula_unit": 3.0, "magnetisation_T": 0.082, "site_moments_μB": {"N": 0.04, "Co": 2.51, "O3": 0.04}, "list_of_orders": [{"order": "spins opposed in all of the Co–Co pairs at 6.85 Å, all at 7.44 Å and all at 9.04 Å", "energy_meV_per_magnetic_atom": -0.1}, {"order": "spins opposed in all of the Co–Co pairs at 6.85 Å, all at 7.44 Å and none at 9.04 Å", "energy_meV_per_magnetic_atom": 0.0}, {"order": "spins opposed in none of the Co–Co pairs at 6.85 Å, all at 7.44 Å and all at 9.04 Å", "energy_meV_per_magnetic_atom": 0.0}, {"order": "spins opposed in none of the Co–Co pairs at 6.85 Å, all at 7.44 Å and none at 9.04 Å", "energy_meV_per_magnetic_atom": 0.0}, {"order": "parallel spins", "energy_meV_per_magnetic_atom": 0}]}, "structure": {"cell": {"a": 6.855, "b": 7.439, "c": 9.043, "alpha": 79.68, "beta": 69.39, "gamma": 86.24}, "sites": [["N", "2i", 0.0575, 0.1115, 0.1839], ["H", "2i", 0.0302, 0.3942, 0.1111], ["H", "2i", 0.0639, 0.4921, 0.6305], ["H", "2i", 0.1452, 0.7461, 0.1919], ["H", "2i", 0.1493, 0.7602, 0.6268], ["H", "2i", 0.1899, 0.0507, 0.3656], ["H", "2i", 0.2019, 0.9909, 0.6177], ["H", "2i", 0.2342, 0.3326, 0.1899], ["H", "2i", 0.2672, 0.4281, 0.4618], ["H", "2i", 0.2755, 0.7247, 0.3316], ["H", "2i", 0.3553, 0.0183, 0.1734], ["H", "2i", 0.3816, 0.4333, 0.9019], ["H", "2i", 0.3971, 0.1988, 0.6407], ["H", "2i", 0.4064, 0.4311, 0.6634], ["H", "2i", 0.4235, 0.1931, 0.9395], ["Co", "1a", 0, 0, 0], ["C", "2i", 0.1491, 0.7968, 0.297], ["C", "2i", 0.1518, 0.8624, 0.6992], ["C", "2i", 0.1542, 0.2949, 0.1141], ["C", "2i", 0.1642, 0.3794, 0.5839], ["C", "2i", 0.1961, 0.9984, 0.2583], ["C", "2i", 0.3103, 0.8106, 0.7829], ["C", "2i", 0.3025, 0.317, 0.6817], ["C", "2i", 0.3045, 0.3001, 0.9464], ["O", "2i", 0.0427, 0.2393, 0.5723], ["O", "2i", 0.1838, 0.2746, 0.85], ["O", "2i", 0.2725, 0.8716, 0.9147], ["O", "2i", 0.4663, 0.7218, 0.7184]], "relaxed_in": "r²SCAN+rVV10", "starting_structure": "a measured one from the Crystallography Open Database"}, "ground_state": {"method": "r²SCAN+rVV10", "program": "dft", "energy_above_hull_meV_per_atom": 199}, "notes_on_the_results": {"notes": ["By their coarse meshes of k-points, the list's energies can be several meV off.", "The lowest orders that were compared lie within 1 meV per magnetic atom of each other, so in this method the crystal would order only below about 10 K, if at all, unless other pairs of spins couple more strongly.", "The magnetic order is undecided, since the lowest states are too close to rank with confidence. One of them has opposed spins and no net moment, and the values are for another.", "No state is clearly lower than this one, of those found from nine collinear starts. The list's distances and energies, per Co, are from rougher runs with fewer k-points, on the structure relaxed from parallel spins. With the full k-points, and relaxed only where that promised a gain, the best other state lies 0.1 meV per Co lower. That is so slight that parallel spins are shown by convention. The list leaves out further states, from 0.0 up.", "Other spin states of Co were relaxed from the one that is given, of a net 3 μB per Co, with any net moment held. They kept its symmetry, so another distortion could lower them. The state of 1 μB lies 137 meV per Co lower. So the state of 3 μB, to which every other result here belongs, isn't the lowest."]}}